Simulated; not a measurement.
{"formula": "LaCuGaGe2", "space_group": "I-4m2", "property": "optical response and colour of a metal", "method": {"name": "r²SCAN", "program": "dft", "known_error": "In our tests on 21 metals, its reflectance near 633 nm missed the measured one by 4 percentage points in the median, but by 19 to 28 in copper, TiN and AuAl₂, and in an earlier test by 38 in VN."}, "notes": ["The spectrum is that of independent particles, without local fields or spin–orbit coupling. The free electrons' damping isn't calculated, but taken as 0.1 eV. The transitions between bands are smeared by 0.1 eV, and their lifetimes, which would smooth peaks and dips, are left out.", "A reflectance is a flat surface's at normal incidence, and the colour is that of its mirror reflection in daylight. They and ε are means over polarisations. The film is free-standing and has that mean ε, and the sunlight is AM1.5G. The sphere is far smaller than the wavelength, and a value for a range is a mean over photon energy.", "r²SCAN puts the filled d bands of Cu too high, so any transitions from them begin too low, in a true metal by some tenths of an eV. r²SCAN misplaces the f levels of La, so the transitions from or to them are unreliable.", "The lowest plasmon is taken as the first energy at which ε₁ rises through zero with an ε₂ under 2, or under 5 if that zero is sharp. The strongest peak of energy loss can lie far higher. Over 8 eV ε₁ often grazes zero, so the plasmon can be many eV wide, and another zero could have counted. Its energy hasn't been tested against measurement."], "values": {"unscreened_plasma_energy_of_free_electrons_eV": 5.04, "least_unscreened_plasma_energy_over_polarisations_eV": 4.14, "polarisation_of_plasmon_and_onset": "along c", "lowest_plasmon_eV": 14.21, "interband_onset_eV": null, "reflectance_percent": {"450 nm": 57, "550 nm": 55, "633 nm": 59, "650 nm": 59}, "permittivity_at_633_nm": {"ε1": -1.6, "ε2": 25}, "interband_ε2": {"0.5 eV": 48, "0.75 eV": 36, "1 eV": 28, "1.25 eV": 25, "1.5 eV": 23, "2 eV": 23, "3 eV": 18, "5 eV": 9.9}, "plasmonic_quality_−ε1/ε2_at_633_nm": 0.07, "colour_CIELAB": {"L*": 79, "a*": 2, "b*": -1, "C*": 2}, "sunlight_absorbed_by_an_opaque_piece_percent": 40, "daylight_through_a_10_nm_film_percent": 21, "width_of_hyperbolic_range_eV": 0.0, "absorption_of_a_small_sphere_in_water_um2_per_um3": {"400 to 700 nm": 12, "700 to 1350 nm": 4.8}, "mean_interband_ε2_from_800_to_2500_nm": 30}, "structure": {"cell": {"a": 4.15, "c": 11.314}, "sites": [["La", "2a", 0, 0, 0], ["Cu", "2c", 0, 0.5, 0.25], ["Ga", "2d", 0, 0.5, 0.75], ["Ge", "4e", 0, 0, 0.3808]], "relaxed_in": "r²SCAN", "starting_structure": "a calculated one from the Alexandria database"}, "ground_state": {"method": "r²SCAN", "program": "dft", "energy_above_hull_meV_per_atom": 99, "magnetic_order": "none"}, "notes_on_the_results": {"notes": ["The free electrons' plasma energy is 5.04 eV (4.1 across c and 6.5 along c). The plasmon is given for light polarised along c, where the crystal conducts best. With the transitions between bands, the lowest plasmon lies at 14.21 eV, where that polarisation's ε₁ rises through zero and ε₂, with the free electrons' part, is 0.39.", "For light polarised along c, the ε₂ of the transitions between bands is already over 1 at 0.3 eV, the lowest energy that is looked at, so no onset is given. A clear window, in which it stays under 1 just above the plasmon, is looked for only where the plasmon lies under 5 eV.", "At 633 nm, by axis, ε is 1.1 + 25i across c and −7.1 + 24i along c. Depending on the polarisation, it reflects 57% across c and 63% along c, a contrast of 6 points.", "The absorption of a small sphere of it in water has no strong, clear peak between 0.5 and 5 eV, but rises to 54 μm² per μm³ by 5 eV. The sphere's plasmon needs ε₁ near −3.5 and a small ε₂.", "From 0.89 eV to 2.85 eV, ε₁ is negative for one polarisation and positive for another. But to count as hyperbolic it has to be larger in size than ε₂ in both, and no such range is 0.05 eV wide. Within that stretch it comes nearest at 1.64 eV, where ε is 8.1 + 24i across c and −8.2 + 25i along c."]}, "run_times": {"this_property": ["r²SCAN single point with independent-particle optics (5 atoms, 800 k-points, 400-point k-mesh for the optics, 77 bands, k·p interpolation between the k-points): 1.9 min on 4 vCPUs (Intel Xeon)."]}}